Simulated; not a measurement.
{"formula": "AsTeS2", "space_group": "P1", "property": "relaxed structure and formation energy", "method": {"name": "r²SCAN+rVV10", "program": "dft", "known_error": "On layered crystals in our tests, it missed measured formation enthalpies by 0.08 eV per atom and volumes by 1.9% on average. Its competing phases and elements may have used any of our builds. Put on one zero, their energies agreed within 0.13 meV per atom in nine of ten, but about one magnetic run in fifty ended in another state."}, "notes": ["DFT took every step of the relaxation. No distortion of lower symmetry was looked for, except any that an order of spins or orbitals brings, so the crystal may be unstable against one.", "The values with spin–orbit coupling rest on a further run, with no atom moved. All the others leave it out.", "The hull is built from a list of measured and predicted phases of these elements, in the same method. Most of those were relaxed by a learned potential and then loosely by DFT, which in a few left the potential's cell as it was.", "A label such as As1 counts that element's sites, in the structure's order.", "The formation energy is relative to grey As, trigonal Te and orthorhombic S₈.", "Our list of phases has no other structure of this formula, so none was compared.", "Without spin–orbit coupling, a narrow gap in r²SCAN+rVV10 of a compound of Sb, Te, Hg or Tl can be too wide as well as too narrow."], "caution": "Some of these results are doubtful; see the notes after them.", "values": {"formation_energy_eV_per_atom": -0.045, "energy_above_hull_meV_per_atom": 63, "cohesive_energy_eV_per_atom": 2.97, "band_gap_eV": 1.04, "gap_is_direct": false, "least_direct_gap_eV": 1.15, "density_g_per_cm3": 3.81, "volume_Å3_per_atom": 29.09, "magnetic_order": "none", "formation_energy_with_spin_orbit_eV_per_atom": -0.045, "band_gap_with_spin_orbit_eV": 1.03, "least_direct_gap_with_spin_orbit_eV": 1.16, "dimensions_of_bonding": 2, "is_polar": true, "nearest_neighbours_Å": {"As–S": 2.27, "Te–S": 2.4}, "neighbours": {"As1 and As2": "3 S at 2.27 to 2.29 Å [AsS₃ trigonal pyramid]", "Te1 and Te2": "1 S at 2.40 to 2.41 Å and 1 Te at 2.77 Å (S–Te–Te 95 to 98°)", "S1 and S4": "1 As at 2.27 to 2.28 Å and 1 Te at 2.40 to 2.41 Å (As–S–Te 105°)", "S2 and S3": "2 As at 2.28 to 2.29 Å (101 to 103° apart)"}, "lowest_mixture_of_other_formulas": [{"formula": "As2S3", "space_group": "P2_1/c", "share_of_atoms": 0.625, "formation_energy_eV_per_atom": -0.172, "structure_is_from": "the Materials Project"}, {"formula": "Te", "share_of_atoms": 0.25}, {"formula": "S", "share_of_atoms": 0.125}], "energy_above_that_mixture_meV_per_atom": 63, "lower_form_from_a_second_start": {"space_group": "P1", "cell": {"a": 4.713, "b": 5.627, "c": 9.269, "alpha": 97.25, "beta": 93.91, "gamma": 73.03}, "sites": [["As", "1a", 0, 0, 0], ["As", "1a", 0.6261, 0.5705, 0.8172], ["Te", "1a", -0.0198, 0.2026, 0.3796], ["Te", "1a", 0.5608, 0.6503, 0.429], ["S", "1a", 0.2915, 0.5912, 0.628], ["S", "1a", 0.3, 0.6005, -0.0065], ["S", "1a", 0.645, 0.9707, 0.8246], ["S", "1a", 0.7539, -0.036, 0.1956]]}}, "structure": {"cell": {"a": 4.69, "b": 5.939, "c": 8.719, "alpha": 89.66, "beta": 103.19, "gamma": 80.17}, "sites": [["As", "1a", 0, 0, 0], ["As", "1a", 0.5466, 0.5729, 0.9032], ["Te", "1a", 0.1505, 0.0388, 0.4336], ["Te", "1a", 0.3268, 0.5675, 0.4662], ["S", "1a", 0.1591, 0.5255, 0.7042], ["S", "1a", 0.2487, 0.6364, 0.0786], ["S", "1a", 0.58, 0.9339, 0.8266], ["S", "1a", 0.7599, 0.0536, 0.1997]], "relaxed_in": "r²SCAN+rVV10", "before_relaxation": {"source": "a calculated one from the Alexandria database", "space_group": "P1", "cell": {"a": 5.255, "b": 6.122, "c": 9.514, "alpha": 90.58, "beta": 106.01, "gamma": 91.21}, "sites": [["As", "1a", 0, 0, 0], ["As", "1a", 0.4335, 0.6239, 0.8829], ["Te", "1a", 0.27, 0.0299, 0.4026], ["Te", "1a", 0.3009, 0.5943, 0.4799], ["S", "1a", 0.0877, 0.6019, 0.6741], ["S", "1a", 0.1484, 0.6493, 0.0281], ["S", "1a", 0.5694, 0.9745, 0.8538], ["S", "1a", 0.8624, 0.0187, 0.2082]]}}, "notes_on_the_results": {"notes": ["The crystal's relaxation moved far from the starting structure.", "Through its 3 S, each As shares corners with 2 As (As–S–As 101 to 103°). That count leaves out Te.", "The strongest bonds, judged by their lengths, form layers, and the shortest contact between those is Te–Te at 3.38 Å.", "Started from a learned potential's guess instead, DFT relaxes the crystal into another form, with space group P1 and 29.14 Å³ per atom, which is 13 meV per atom lower, and which the energy above the hull doesn't count.", "Neighbours in that form: As1 and As2 have 3 S at 2.27 to 2.28 Å [AsS₃ trigonal pyramid]. Te1 and Te2 have 1 S at 2.42 Å and 1 Te at 2.72 Å (S–Te–Te 103 to 104°). S1 and S4 have 1 As at 2.27 to 2.28 Å and 1 Te at 2.42 Å (As–S–Te 98 to 103°). S2 and S3 have 2 As at 2.27 to 2.28 Å (104° apart).", "In that form the strongest bonds, judged by their lengths, form layers, and the shortest contact between those is Te–S at 3.29 Å.", "The other values and the later notes are of the crystal, and not of that form.", "No moments survive from a start with parallel spins.", "The band gap is indirect, from a point near k = (0.39, 0.5, 0.28) to the zone-boundary point k = (0, 0.5, 0). The least direct gap lies at the zone-boundary point k = (0, 0.5, 0.5). Here k is in the reciprocal axes of the conventional cell."]}, "run_times": {"relaxation_and_ground_state": ["The learned potential PET-MAD, first guess at the structure, which DFT may not use (8 atoms): 17 s on 4 vCPUs (AMD EPYC).", "r²SCAN+rVV10 single point, 3 runs (8 atoms): from 6 s (30 k-points) to 15 s (32 k-points, spin-polarised) on 4 vCPUs, summing to 31 s.", "r²SCAN+rVV10 relaxation, 7 runs (8 atoms): from 19 s (24 k-points, 10 steps) to 2.1 min (36 k-points, 31 steps) on 4 vCPUs, summing to 7.1 min.", "r²SCAN+rVV10 single point with band energies, 3 runs (8 atoms, 48 k-points): from 7 s (bands at 30 k-points) to 32 s (bands at 173 k-points) on 4 vCPUs, summing to 65 s.", "r²SCAN+rVV10+SOC single point with band energies (8 atoms, 30 k-points, bands at 11 k-points): 15 s on 4 vCPUs (AMD EPYC 9R05).", "Together these used 37 vCPU-minutes."]}}